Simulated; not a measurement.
{"property": "core-level binding energies and their shifts (XPS)", "surface": "Ru(0001), with a full layer of H in fcc hollows", "species": "AlMe2(OiPr) (isopropoxodimethylaluminium), after a reaction on the surface. It is split into C4H10AlO (bonded to the surface's Ru) and CH4 (with H from the slab, with no bond to the surface). Within the adsorbate 1 Al–C bond opened. Within the slab 3 Ru–H bonds opened.", "structure_from": "r²SCAN+rVV10 in our DFT code relaxed it, after a search with a learned potential. That search was for the whole adsorbate and met this product on the way, so other products may lie lower, and the barrier to it wasn't calculated. In that functional it lies at -1.98 eV from the clean slab and the free adsorbate.", "series": ["Core levels of the products of the adsorption of compounds of Al on Ru(0001), with a full layer of H in fcc hollows, changing the ligands", "Core levels of the products of the adsorption of AlMe2(OiPr) on Ru(0001), changing how the surface is ended"], "slab": "The slab was cut from the bulk crystal, with 4 atomic layers. The lowest 2 are held at the bulk's places. Here its cell has 64 Ru, 29 H, Al, 5 C and O in all, on 1.01 nm², which makes 0.99 of the added species per nm².", "definition": "A binding energy is the energy that takes one electron out of that atom's core shell, with the other electrons relaxed and the nuclei held, as in the main line of an X-ray photoelectron spectrum (XPS). It counts from the Fermi level. For a shift from a gas, the clean face's work function is added. A shift is this line less the other, so that a positive one is a higher binding energy. Its initial-state part is the change in the depth of the shell's Kohn–Sham level without a hole, and its final-state part is the rest, which is negative where the hole is better screened. Satellites, multiplets and vibrations are left out.", "method": "Plane-wave PAW DFT in VASP 6.6.1, in r²SCAN, RPBE and PBEsol, all on that one structure, with a cutoff of 450 eV, real-space projectors, Gaussian smearing of 0.15 eV, a shifted 3×3 mesh, and the Coulomb kernel cut off across the vacuum. The PAW files are Ru, H, Al_GW, C and O. Each energy is the difference of two self-consistent total energies, with and without the hole (ΔSCF). The hole is spherical and has no spin, and the rest of the core is frozen. The runs have no spin. The electron goes to the Fermi level. Our own classical correction, for a charge and its mirror image with the calculated dipole, takes out the repulsion of the hole's periodic images. Charges are Bader's, from critic2, and count the hole's own. They're only a rough guide to a shift, since a hole makes its atom's basin swell, and the border between two atoms of one element moves easily. So a species' gain of Bader electrons overstates what the hole draws from the slab, most of all where its atom is bonded to the surface. A bond here is a distance within about 0.4 Å of the sum of two covalent radii. For H that is 0.3 Å, so a line's fragment may be named without an H that bridges to the surface.", "scale": "The calculation gives only differences, so each functional is made to match one measured line of each element, which no shift depends on: Al 2p3/2 at 72.7 eV from the Fermi level in aluminium (as given by Preobrajenski et al., 2021); O 1s at 539.9 eV in H2O gas (as given by Ozaki et al., 2016); C 1s at 290.84 eV in CH4 gas (as given by Wang and Chong, 2025); Ru 3d5/2 at 280 eV from the Fermi level in ruthenium (as given by the X-Ray Data Booklet).", "known_errors": "Our lab check was on faces of metals, clean and with atoms or small molecules. r²SCAN missed 19 measured shifts of the substrate's own top atoms by 0.07 eV on average, or 20% of their mean size (RPBE by 0.06 eV and PBEsol by 0.06 eV), and by 0.1 at most, and had the right sign in 15 of the 15 of 0.2 eV or more. It missed 34 binding energies by 0.20 eV on average, or 0.05% (RPBE by 0.26 eV and PBEsol by 0.27 eV), and by 0.7 at most. In a change of those from one species or surface to another it missed by 0.29 eV, or 23% of the changes' mean size. That met our own marks. It had no case like this one, with such a species on this sort of substrate, so these values' errors may be larger. The scale of Al is set in a metallic crystal, and carries over to other materials less well. On such scales r²SCAN's binding energies of gases were off from measurements by -0.1 to +0.1 eV for Sn, -1.2 to -0.3 eV for Ti, -1.1 to -0.3 eV for Cr, +0.3 to +0.4 eV for Fe and +0.2 to +0.9 eV for Co (at most 0.3%), and no other element was tested. A distance between such a line and another element's has that error too, and shifts between like compounds should be surer. On the molecules by which we chose the PAW files, r²SCAN's shifts differed on average from those of all-electron PySCF, whose whole core relaxes, by 0.15 eV for Al (6%; 6 molecules; 0.09 eV in the final-state part alone), 0.03 eV for O (2%; 8 molecules; 0.05 eV in the final-state part alone), 0.05 eV for C (1%; 10 molecules; 0.03 eV in the final-state part alone) and 0.34 eV for Ru (5%; 3 molecules; 0.07 eV in the final-state part alone). In tests on Al, Cu or Ru, a line moved by 0.02 eV on average and 0.07 at most with the holes twice as far apart, at the same coverage (6 holes, in PBEsol); by 0.01 eV on average and 0.02 at most with a finer k-mesh (6 holes, in PBEsol); by 0.04 eV on average and 0.14 at most with a cutoff of 600 eV and exact projectors (6 holes, in r²SCAN). At the top of a tall species the holes' distance moved one by 0.11 eV. No thicker slab of a metal was tested. No shift of a surface species from a free molecule was checked against measurements, and such a one also has the error of the face's vacuum level. The lines are for this coverage, and include the field of the species in the other cells. In three PBEsol tests outside metals, a quarter of the coverage moved a line by 0.14 to 0.37 eV, or 14 to 27% of the species' change to the vacuum level. A line also depends on its structure: bonds 0.02 Å shorter moved one molecule's Hf 4f by 0.22 eV.", "substrate": {"about": "Its own lines are of a hole in a supercell of 96 atoms of the bulk crystal, at the slab's calculated lattice. The scales' crystals have lattices of their own, so even a pure metal's line can differ a little from the one that sets its scale.", "binding_energy_eV": {"Ru 3d5/2": {"r²SCAN": 279.99, "RPBE": 280.0, "PBEsol": 279.99}}, "clean_face's_work_function_eV": {"r²SCAN": 5.0, "RPBE": 4.84, "PBEsol": 5.03}, "work_function_with_the_species_in_r²SCAN_eV": 4.44}, "lines": [{"line": "Al 2p3/2", "atom": "Al1", "which_is": "Al in C4H10AlO, bonded to O and C, and to 2 Ru of the surface", "atoms_like_it_with_itself": 1, "bond_lengths_ang": {"O": [1.74], "C": [1.95], "surface Ru": [2.56, 2.58]}, "height_over_the_clean_face's_outermost_heavy_atom_ang": 2.2, "binding_energy_eV": {"r²SCAN": 72.51, "RPBE": 72.57, "PBEsol": 72.52}, "shifts": [{"from": "free AlMe2(OiPr)'s Al bonded to O and 2 C", "eV": {"r²SCAN": -1.92, "RPBE": -1.94, "PBEsol": -1.83}, "initial-state_part_in_r²SCAN_eV": 1.1, "final-state_part_in_r²SCAN_eV": -3.02}], "in_r²SCAN": {"bader_charge_without_and_with_the_hole_e": [2.18, 1.61], "species'_gain_of_bader_electrons_with_the_hole": 1.37, "correction_for_the_hole's_images_already_included_eV": -0.02}}, {"line": "O 1s", "atom": "O2", "which_is": "O in C4H10AlO, bonded to C and Al, and to Ru of the surface", "atoms_like_it_with_itself": 1, "bond_lengths_ang": {"C": [1.43], "Al": [1.74], "surface Ru": [2.31]}, "height_over_the_clean_face's_outermost_heavy_atom_ang": 2.3, "binding_energy_eV": {"r²SCAN": 530.71, "RPBE": 530.72, "PBEsol": 530.89}, "shifts": [{"from": "free AlMe2(OiPr)'s O bonded to C and Al", "eV": {"r²SCAN": -1.09, "RPBE": -1.14, "PBEsol": -1.0}, "initial-state_part_in_r²SCAN_eV": 1.48, "final-state_part_in_r²SCAN_eV": -2.57}], "in_r²SCAN": {"bader_charge_without_and_with_the_hole_e": [-1.34, -0.82], "species'_gain_of_bader_electrons_with_the_hole": 0.45, "correction_for_the_hole's_images_already_included_eV": -0.06}}, {"line": "C 1s", "atom": "C3", "which_is": "C in C4H10AlO, bonded to H, O and 2 C", "atoms_like_it_with_itself": 1, "bond_lengths_ang": {"H": [1.1], "O": [1.43], "C": [1.52, 1.52]}, "height_over_the_clean_face's_outermost_heavy_atom_ang": 3.4, "binding_energy_eV": {"r²SCAN": 285.95, "RPBE": 285.94, "PBEsol": 285.97}, "shifts": [{"from": "free AlMe2(OiPr)'s C bonded to H, O and 2 C", "eV": {"r²SCAN": -0.95, "RPBE": -1.01, "PBEsol": -0.94}, "initial-state_part_in_r²SCAN_eV": 0.89, "final-state_part_in_r²SCAN_eV": -1.84}], "in_r²SCAN": {"bader_charge_without_and_with_the_hole_e": [0.55, -0.55], "species'_gain_of_bader_electrons_with_the_hole": 0.4, "correction_for_the_hole's_images_already_included_eV": -0.14}}, {"line": "C 1s", "atom": "C4", "which_is": "C in C4H10AlO, bonded to 3 H and Al", "atoms_like_it_with_itself": 1, "bond_lengths_ang": {"H": [1.09, 1.09, 1.09], "Al": [1.95]}, "height_over_the_clean_face's_outermost_heavy_atom_ang": 3.8, "binding_energy_eV": {"r²SCAN": 283.32, "RPBE": 283.41, "PBEsol": 283.41}, "shifts": [{"from": "free AlMe2(OiPr)'s C bonded to 3 H and Al", "eV": {"r²SCAN": -1.26, "RPBE": -1.32, "PBEsol": -1.24}, "initial-state_part_in_r²SCAN_eV": 0.6, "final-state_part_in_r²SCAN_eV": -1.86}], "in_r²SCAN": {"bader_charge_without_and_with_the_hole_e": [-0.76, -1.36], "species'_gain_of_bader_electrons_with_the_hole": 0.45, "correction_for_the_hole's_images_already_included_eV": -0.18}}, {"line": "C 1s", "atom": "C5", "which_is": "C in CH4 (which has no bond to the surface), bonded to 4 H", "atoms_like_it_with_itself": 1, "bond_lengths_ang": {"H": [1.09, 1.09, 1.09, 1.09]}, "height_over_the_clean_face's_outermost_heavy_atom_ang": 3.9, "doubt": "With a hole in every cell the work function is under 2 eV, so the species probably draws too many electrons. In one such test, putting the holes twice as far apart cut those by 30%, and the line by 0.11 eV.", "binding_energy_eV": {"r²SCAN": 284.56, "RPBE": 284.66, "PBEsol": 284.5}, "shifts": [{"from": "free AlMe2(OiPr)'s C bonded to 3 H and Al", "eV": {"r²SCAN": -0.01, "RPBE": -0.06, "PBEsol": -0.15}, "initial-state_part_in_r²SCAN_eV": 0.87, "final-state_part_in_r²SCAN_eV": -0.88}], "in_r²SCAN": {"bader_charge_without_and_with_the_hole_e": [-0.07, -1.16], "species'_gain_of_bader_electrons_with_the_hole": 0.26, "correction_for_the_hole's_images_already_included_eV": -0.24}}, {"line": "C 1s", "atom": "C6", "which_is": "C in C4H10AlO, bonded to 3 H and C", "atoms_like_it_with_itself": 2, "bond_lengths_ang": {"H": [1.09, 1.09, 1.09], "C": [1.52]}, "height_over_the_clean_face's_outermost_heavy_atom_ang": 4.2, "doubt": "With a hole in every cell the work function is under 2 eV, so the species probably draws too many electrons. In one such test, putting the holes twice as far apart cut those by 30%, and the line by 0.11 eV.", "binding_energy_eV": {"r²SCAN": 284.65, "RPBE": 284.74, "PBEsol": 284.66}, "shifts": [{"from": "free AlMe2(OiPr)'s C bonded to 3 H and C", "eV": {"r²SCAN": -0.64, "RPBE": -0.67, "PBEsol": -0.63}, "initial-state_part_in_r²SCAN_eV": 0.84, "final-state_part_in_r²SCAN_eV": -1.48}], "in_r²SCAN": {"bader_charge_without_and_with_the_hole_e": [0.06, -1.1], "species'_gain_of_bader_electrons_with_the_hole": 0.33, "correction_for_the_hole's_images_already_included_eV": -0.27}}, {"line": "Ru 3d5/2", "atom": "Ru7", "which_is": "surface Ru bonded to 2 H and 9 Ru, and to O of the species", "atoms_like_it_with_itself": 1, "bond_lengths_ang": {"H": [1.96, 1.97], "Ru": "2.65 to 2.73", "species O": [2.31]}, "height_over_the_clean_face's_outermost_heavy_atom_ang": 0.0, "binding_energy_eV": {"r²SCAN": 279.97, "RPBE": 279.97, "PBEsol": 279.97}, "shifts": [{"from": "the substrate's own line", "eV": {"r²SCAN": -0.02, "RPBE": -0.02, "PBEsol": -0.02}, "initial-state_part_in_r²SCAN_eV": 0.07, "final-state_part_in_r²SCAN_eV": -0.09}], "in_r²SCAN": {"bader_charge_without_and_with_the_hole_e": [0.26, -0.05], "correction_for_the_hole's_images_already_included_eV": 0.0}}, {"line": "Ru 3d5/2", "atom": "Ru8", "which_is": "surface Ru bonded to 2 H and 9 Ru, and to Al of the species", "atoms_like_it_with_itself": 2, "bond_lengths_ang": {"H": [1.81, 1.81], "Ru": "2.61 to 2.71", "species Al": [2.58]}, "height_over_the_clean_face's_outermost_heavy_atom_ang": 0.0, "binding_energy_eV": {"r²SCAN": 279.66, "RPBE": 279.68, "PBEsol": 279.65}, "shifts": [{"from": "the substrate's own line", "eV": {"r²SCAN": -0.33, "RPBE": -0.31, "PBEsol": -0.34}, "initial-state_part_in_r²SCAN_eV": -0.34, "final-state_part_in_r²SCAN_eV": 0.01}], "in_r²SCAN": {"bader_charge_without_and_with_the_hole_e": [-0.24, -0.49], "correction_for_the_hole's_images_already_included_eV": 0.0}}], "agreement_of_the_functionals": {"shifts_whose_sign_they_agree_on": 6, "shifts_whose_sign_they_disagree_on": 0, "other_shifts_within_0.1_eV_of_zero_in_one_or_more": 2, "their_mean_span": "0.08 eV, or 10% of the shifts' mean size"}, "clean_face's_top_atoms'_binding_energies_in_r²SCAN_eV": ["Ru bonded to 3 H and 9 Ru, 0.0 Å deep: 279.77", "Ru bonded to 12 Ru, 2.1 Å deep: 280.10"], "structure": {"about": "In Å, with z along the outward normal. The atoms with lines are numbered, and the rest of the species and the slab's nearest atoms follow.", "cell_ang": [[10.788, 0.0, 0.0], [-5.394, 9.343, 0.0], [0.0, 0.0, 22.0]], "atoms": ["Al1 0.00 0.00 0.00", "O2 1.51 0.86 0.18", "C3 2.32 1.46 1.19", "C4 -0.99 -0.46 1.61", "C5 1.47 -3.43 1.74", "C6 2.98 0.37 2.00", "Ru7 1.77 1.04 -2.12", "Ru8 -0.92 1.04 -2.17", "H 1.46 -3.32 2.82", "H 1.75 -4.45 1.47", "H 0.49 -3.21 1.33", "H 2.20 -2.74 1.31", "H -1.74 -1.23 1.41", "H -1.53 0.42 1.99", "H -0.34 -0.82 2.41", "C 1.48 2.41 2.02", "H 3.66 0.80 2.75", "H 3.57 -0.29 1.36", "H 2.23 -0.23 2.53", "H 3.09 2.03 0.66", "H 1.01 3.16 1.38", "H 0.70 1.87 2.55", "H 2.10 2.93 2.75", "H -0.88 2.51 -1.11", "H -2.23 0.33 -1.14", "H 3.27 0.21 -1.17", "H 1.79 2.76 -1.17", "H 4.46 2.59 -1.13", "H -0.83 -2.07 -1.13", "Ru 0.42 -1.30 -2.17", "H 1.72 -1.97 -1.11", "Ru 0.43 1.82 -4.27", "Ru -2.27 1.83 -4.29", "Ru -0.92 -0.51 -4.29", "Ru 1.78 -0.51 -4.27", "Ru 3.12 1.82 -4.25", "Ru 0.43 3.39 -2.18", "Ru -2.27 -1.30 -2.18", "Ru -2.27 3.38 -2.17", "Ru 3.13 -1.30 -2.18", "Ru -3.63 1.05 -2.18", "Ru 4.49 1.04 -2.17", "Ru 3.13 3.39 -2.17", "H 5.82 4.92 -1.14", "H -2.26 4.93 -1.13", "H 0.42 4.94 -1.14", "H 4.48 -2.08 -1.13"]}, "run_times": ["the ground state of a slab in VASP, in PBEsol and then RPBE and then r²SCAN (100 atoms): 1,720 s on 16 vCPUs (AMD EPYC).", "a core hole of a slab in VASP, in PBEsol and then RPBE and then r²SCAN, 8 runs (100 atoms): 1,810 to 2,768 s each on 16 vCPUs (AMD EPYC, Intel Xeon)."]}